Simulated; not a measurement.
{"formula": "Na2UO2(BO3)", "space_group": "Cmcm", "property": "surface energy and band edges", "of": {"face": "(0 0 1)", "termination": "half a plane of Na, with O at 0.58 Å beneath it as cut"}, "method": {"name": "r²SCAN+U (U = 1 eV on uranium) on a slab, with HSE06 for the band edges that are marked so", "program": "dft", "known_error": "Magnets with a gap are untested, and on ten faces of other crystals ionisation energies were on average 0.8 eV too low in r²SCAN and 0.4 eV off in HSE06, and up to 1.7 and 1.1 too low. No slab in those tests had a U."}, "notes": ["The slab was started in the crystal's magnetic order, and no other was tried at the face.", "The band edges are the crystal's own, and leave out the face's states in the gap.", "The moments are sizes, for each element's outermost atoms, however deep those lie. Each is within a sphere whose radius is about 0.4 of its atom's shortest bond, so a change in that bond at the face changes the value by that alone.", "The cut leaves half of one plane on each side, and a face that ends in a whole plane can have very different values.", "The cut breaks 24.3 Na–O (2.36 to 2.86 Å) and 6.1 U–O (2.34 Å) bonds per nm², for the two new faces together.", "The slab is bare and stoichiometric. A learned potential (PET-OMat) chose its cut and starting positions, from which r²SCAN+U relaxed it, with its middle held. A reconstruction may have been missed.", "The remaining notes are on the crystal's structure and ground state.", "The ground state's moments on uranium are the spins alone, without the orbital moments that spin–orbit coupling brings. The real moments on uranium, and their order, may be quite different, or they may vanish.", "In our tests on UO₂, CeO₂ and CeF₃, the gap in r²SCAN+U was about 1 to 3 eV too narrow (against the measured gaps in Chen and Kaltsoyannis, J. Phys. Chem. C 126, 11426, 2022; Lukens et al., Chemical Science, 2023; and Itoh et al., Journal of Luminescence, 2009).", "With spin–orbit coupling a gap in r²SCAN+U is usually too narrow, so it needn't be nearer the real one than the gap without.", "r²SCAN+U can choose the wrong magnetic order, or give one to a crystal that really has none."], "caution": "Some of these results are doubtful; see the notes after them.", "structure": {"cell": {"a": 9.941, "b": 6.626, "c": 6.972}, "sites": [["Na", "8e", 0.1873, 0, 0], ["U", "4c", 0, 0.356, 0.25], ["B", "4c", 0, 0.802, 0.25], ["O", "4c", 0, 0.0074, 0.25], ["O", "8f", 0, 0.3075, 0.5826], ["O", "8g", 0.1924, 0.3424, 0.25]], "relaxed_in": "r²SCAN+U (U = 1 eV on uranium)", "starting_structure": "a calculated one from the Open Quantum Materials Database", "slab": {"atoms": 54, "thickness_A": 20.9, "surface_cell": {"a": 5.97, "b": 5.97, "gamma": 112.6}}}, "values": {"surface_energy_J_per_m2": 0.89, "ionisation_energy_eV": 3.84, "electron_affinity_eV": 1.74, "ionisation_energy_hse06_eV": 4.54, "electron_affinity_hse06_eV": 0.97, "gap_at_face_eV": 1.96, "filled_surface_states_above_valence_top_eV": 0.14, "tensile_surface_stress_averaged_over_directions_N_per_m": 0.7, "outer_atoms_move_out_from_slab_middle_A": {"Na": -0.49}, "moment_within_spheres_of_topmost_atoms_μB": {"U": 0.76}, "their_moment_within_spheres_in_the_crystal_μB": {"U": 0.78}}, "ground_state": {"method": "r²SCAN+U", "program": "dft", "energy_above_hull_meV_per_atom": 0, "magnetic_order": "antiferromagnetic"}, "notes_on_the_results": {"notes": ["In HSE06 the crystal and the slab may have their open shells in different states, so its band edges are less sure.", "In the slab's middle, the orbitals that have a U started from the crystal's own filling. Near its faces they went on from a thinner slab's, which had started from that too. The free atoms were slightly shaken. Some or all of the outer uranium ions ended in another filling than the crystal's. The outer ions' other fillings weren't searched, and one may lie lower.", "The values leave out spin–orbit coupling, which takes the crystal's gap from 2.11 to 1.88 eV, and can move both band edges."]}, "run_times": {"this_property": ["The learned potential PET-OMat, first guess at the structure, which DFT may not use (18 atoms): 10 s on 4 vCPUs (AMD EPYC).", "The learned potential PET-OMat, screening and relaxations of candidate slabs, 3 runs (at most 96 atoms): from 2.8 min (1 face) to 10 min (12 faces) on 16 vCPUs (AMD EPYC), summing to 17 min.", "r²SCAN+U relaxation in a fixed cell, 13 runs (spin-polarised): from 2.2 min (18 atoms, 60 k-points, 5 steps) to 38 min (90 atoms, 9 k-points, cell with vacuum, 5 steps) on 16 vCPUs (AMD EPYC), summing to 3.3 h.", "r²SCAN+U single point, 3 runs (18 atoms, spin-polarised): from 66 s (4×4×4 k-mesh) to 78 s (60 k-points) on 4 vCPUs (AMD EPYC), summing to 3.7 min.", "r²SCAN+U single point, 15 runs (spin-polarised, cell with vacuum): from 45 s (36 atoms, 6 k-points) to 10 min (90 atoms, 12 k-points) on 16 vCPUs (AMD EPYC), summing to 44 min.", "r²SCAN+U single point with band energies, 2 runs (90 atoms, 12 k-points, bands at 20 k-points, spin-polarised, cell with vacuum): 11 to 13 min each on 32 vCPUs (AMD EPYC).", "r²SCAN+U single point with band energies (18 atoms, 45 k-points, bands at 1 k-point, spin-polarised): 46 s on 4 vCPUs (AMD EPYC).", "r²SCAN+U single point with band energies, 3 runs (54 atoms, spin-polarised, cell with vacuum): from 8.3 min to 11 min (both of those: 12 k-points, bands at 29 k-points) on 16 vCPUs (AMD EPYC), summing to 29 min.", "HSE06 single point with band energies, 2 runs (18 atoms, 45 k-points, bands at 3 k-points, spin-polarised): 2.9 to 3.0 min each on 16 vCPUs (AMD EPYC).", "PBEsol+U single point, 2 runs (18 atoms, 3×3×3 k-mesh, spin-polarised): 17 to 18 s each on 4 vCPUs (AMD EPYC).", "PBEsol+U search for the lowest filling of the orbitals (18 atoms, 3×3×3 k-mesh, spin-polarised, light settings): 49 s on 4 vCPUs (AMD EPYC).", "HSE06 single point, 5 runs (spin-polarised, cell with vacuum): from 20 min (36 atoms, 6 k-points) to 76 min (36 atoms, 9 k-points) on 16 vCPUs (AMD EPYC), summing to 3.9 h.", "Together these used 153 vCPU-hours.", "These runs were for 5 cuts of its faces together."]}}